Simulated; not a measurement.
{"formula": "WSe2", "space_group": "P6_3/mmc", "property": "point defect", "of": {"defect": "interstitial As"}, "method": {"name": "DD-RSH-CAM supercell at one k-point, with the atoms relaxed from where r²SCAN+rVV10 left them after a search in PBEsol, and corrected for its size, with r²SCAN+rVV10's changes of energy in a larger supercell of 114 atoms", "program": "VASP 6.6.1, with our DFT code for the band gap and the permittivities, and pydefect 0.10.1 for the correction", "known_error": "This sort of defect wasn't checked systematically, but donors' levels deeper than 0.1 eV were 0.4 eV from measured ones on average, and anion vacancies' 0.2 eV; those tests had no larger supercell and no relaxation in the hybrid. This method failed a later check on impurities of many sorts, though it would have passed without the cases in Ge. It missed 6 of 24 measured levels, and we allowed at most a fifth. With each missed one put at a band edge, it was off by 19% of the gap on average, and a guess of mid-gap by 28%. That leaves out 82 more, which it hadn't settled or hadn't been run for. Of the 17 in hosts other than Ge it missed 3, and was off by 14%, against that guess's 25%."}, "notes": ["Charges from +3 to −3 were calculated, in a supercell of 54 atoms whose images lie 9.9 Å apart. There, at one mean-value k-point, away from Γ, VASP relaxed 30 defect structures with PBEsol, and then, with r²SCAN+rVV10, the best at each charge that the defect held. A relaxation stops, often at its first step in the second functional, once it is predicted to gain under 4 meV more in the first or 8 meV in the second, and that gain is counted. One that runs out of steps may have up to 50 meV left. The size correction (after Kumagai and Oba) uses a static permittivity of 6.4 to 14.6 by axis.", "Each charge's spin was chosen at a k-point that splits degenerate levels, and in PBEsol unless another came close there, so a higher one may be the true one. Only its likeliest places were calculated, so a lower one may have been missed. Only the nearest neighbours are listed, so longer bonds may be left out.", "The remaining notes are on the crystal's structure and ground state.", "The gap in r²SCAN+rVV10 is typically 20 to 30% too narrow, by our tests."], "caution": "Some of these results are doubtful; see the notes after them.", "values": {"host_band_gap_eV": 1.52, "stable_charges": [2, 0, -1], "transition_levels": [{"charges": "+2/0", "above_valence_band_eV": 0.12, "below_conduction_band_eV": 1.39}, {"charges": "0/-1", "above_valence_band_eV": 0.52, "below_conduction_band_eV": 0.99}]}, "structure": {"cell": {"a": 3.3, "c": 13.149}, "sites": [["W", "2c", "1/3", "2/3", 0.25], ["Se", "4f", "1/3", "2/3", 0.6233]], "relaxed_in": "r²SCAN+rVV10", "starting_structure": "a measured one from the Crystallography Open Database"}, "ground_state": {"method": "r²SCAN+rVV10", "program": "our DFT code", "energy_above_hull_meV_per_atom": 0, "magnetic_order": "none"}, "notes_on_the_results": {"notes": ["VASP then relaxed the perfect cell and seven of the defect's structures in DD-RSH-CAM, on the same lattice but without dispersion forces. The perfect cell's atoms moved by up to 0.02 Å, which gained 0.21 eV, and the defect's structures were given the same moves beforehand. The valence-band top is the perfect cell's highest level, moved by r²SCAN's step from its k-point to the true top. The gap of 1.52 eV is DD-RSH-CAM's by our DFT code on r²SCAN's structure, plus the 0.02 eV by which relaxing widened it at the cell's k-point. These values leave out spin–orbit coupling, which narrows the ground state's gap by 0.08 eV. DD-RSH-CAM's share of exact exchange falls from 100% at short range to 8% at long range, which is the inverse of the crystal's electronic permittivity, and is half way between at 0.4 Å. Where a band edge is made of d levels whose shell isn't full, DD-RSH-CAM's gap can be far too wide: by 1 to 3 eV in the monoxides from MnO to NiO (Liu et al., 2020, J. Phys.: Condens. Matter 32, 015502). In our tests it is 0.7 eV too wide in TiO₂, whose shell is empty, and in LiCoO₂, whose cobalt has no moment, it is 6.5 eV where HSE06 gives 4.2.", "With r²SCAN+rVV10, VASP also relaxed the states that are stable or nearly so in a larger supercell, of 114 atoms whose images lie 14.4 Å apart, and corrected them likewise. That changed their energies by +0.38 eV at +3, +0.20 eV at +2, +0.10 eV at +1, −0.04 eV at 0 and −0.03 eV at −1. DD-RSH-CAM wasn't run in that cell, and its energies at those charges are given the same changes. A still larger cell might move a level by up to as much again, either way.", "As the Fermi level rises through the gap, the defect's charge goes from +2 to 0, then −1. (+2/0) lies 0.12 eV above the valence-band top and 1.39 eV below the conduction-band bottom. It takes more than one electron at once (negative U), and there the charge +1 lies 0.23 eV higher. (0/−1) lies 0.52 eV above the valence-band top and 0.99 eV below the conduction-band bottom.", "Counting from the valence-band top, the study from r²SCAN+rVV10's energies, in HSE06's gap of 1.5 eV, has (+2/0) at 0.24 eV; (0/−1) at 0.33 eV. That puts (+2/0) 1.26 eV and (0/−1) 1.17 eV below HSE06's conduction-band bottom.", "At a charge of −1, it has 1 Se at 2.17 Å and 3 W at 2.41 to 2.47 Å, and one Se atom has moved 1.5 Å away from it. At a charge of 0, with one unpaired electron and 63% of the atoms' spin on one Se and one W, it has 1 Se at 2.17 Å and 3 W at 2.40 to 2.46 Å, and one Se atom has moved 1.4 Å away from it. At a charge of +2, with one unpaired electron and 69% of the atoms' spin on one As and two W, it has 6 Se at 2.56 to 2.75 Å.", "The defect's own relaxation in DD-RSH-CAM gained 0.02 eV at +3, 0.01 eV at +2, 0.01 eV at +1, 0.02 eV at 0, 0.03 eV at −1, 0.02 eV at −2 and 0.02 eV at −3. At a charge of 0 a carrier has a wide orbital, which in so small a cell gains up to 0.15 eV too much by exchange with itself, so it may be bound that much less.", "The following capture's numbers are only for information, and aren't settled, since a carrier has a wide orbital, which so small a cell confines. At a charge of 0 the defect can capture an electron from the conduction-band bottom, which frees 0.99 eV. The atoms then move, by 3.2 amu^½ Å in mass-weighted distance, and give 0.03 eV to phonons, so the emission peaks at 0.97 eV. They relax too little within the cell for the phonons' energy to be told from noise, but by a classical estimate the band is 0.09 eV wide at half its height at 300 K. As it came, that energy is 32 meV, for a Huang–Rhys factor of 0.8, which is only for information. The two states' parabolas cross 9.2 eV up, which is the classical barrier to capture without light. Any error in DD-RSH-CAM's gap passes into these energies.", "At a charge of −1 at least one starting structure didn't settle, or rearranged the whole cell, and is left out. That near the valence-band top, and at so high a charge, (+2/0) may not lie in the gap at all, given the error of the correction for the cell's size.", "The functionals r²SCAN+rVV10, HSE06 and DD-RSH-CAM agree that this defect can turn positive (a donor level) or negative (an acceptor level), and that it is stable at a charge of +2, 0 and −1. A level counts here however deep it is, and needn't dope the crystal. Further charges may be stable in r²SCAN+rVV10. Of the levels that can be compared, (0/−1) differs most: r²SCAN+rVV10, HSE06 and DD-RSH-CAM put it 22%, 33% and 34% of the way up their gaps, and differ by 12% of the gap. These results aren't independent: each hybrid starts from r²SCAN+rVV10's structures and spins and tries no other charge, and r²SCAN+rVV10 takes HSE06's band edges.", "Across a series of dopants between the atoms in this crystal, r²SCAN+rVV10, HSE06 and DD-RSH-CAM mostly agree on the trend of the levels that all three give as values. Among 8 dopants, 18 pairs of those levels have the same charges and lie at least 5% of the gap apart in some functional, and all three put 17 of these pairs in the same order. That leaves out any level that one of them doesn't settle, on which they may agree less. On whether a dopant can turn positive, negative, both or neither anywhere in the gap, they agree for 10 of the 11 whose stable charges all three give."]}, "run_times": {"this_property": ["Our DFT code, r²SCAN DFPT permittivity and Born charges with their ground state (6 atoms, 128 k-points, further k-points of its own for the field's response): 41 s on 4 vCPUs (Intel Xeon).", "Our DFT code, RPA@r²SCAN dielectric matrix at one q-point with its ground state (6 atoms, 9 k-points, 1,113 empty bands, 150 eV screening cutoff): 21 s on 16 vCPUs (Intel Xeon).", "Our DFT code, DD-RSH-CAM single point (6 atoms, 128 k-points): 33 s on 16 vCPUs (Intel Xeon).", "Our DFT code, DD-RSH-CAM's screened stand-in single point with band energies (6 atoms, 128 k-points, bands at 3 k-points): 23 s on 16 vCPUs (AMD EPYC).", "Our DFT code, r²SCAN single point, 2 runs (6 atoms): 4 s (363 k-points) and 6 s (98 k-points) on 4 vCPUs.", "Our DFT code, r²SCAN single point with band energies, 3 runs (6 atoms): from 4 s (98 k-points, bands at 27 k-points) to 15 s (243 k-points, bands at 4 k-points) on 4 vCPUs, summing to 28 s.", "Our DFT code, HSE06 single point with band energies (6 atoms, 128 k-points, bands at 3 k-points): 21 s on 16 vCPUs (AMD EPYC).", "Our DFT code, r²SCAN DFPT Γ-point phonons, permittivity and Born charges with their ground state (6 atoms, 128 k-points, further k-points of its own for the field's response): 44 s on 4 vCPUs (AMD EPYC 9R45).", "pydefect, finite-size charge corrections, 46 runs: 2 to 3 s each on 4 vCPUs, summing to 2.1 min.", "Its runs, timed or not, include those on the perfect crystal, and the semilocal search for the defect's structures."]}}